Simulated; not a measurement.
{"formula": "Mg3GeN", "space_group": "Pm-3m", "property": "a calculation that gave no result", "of": {"calculation": "magnetocrystalline anisotropy", "settings": {"functional": "r2SCAN", "self-consistent": false}}, "method": {"name": "magnetocrystalline anisotropy, for the crystal as relaxed in r²SCAN", "program": "dft"}, "caution": "The crystal's structure or ground state is in some doubt; see the notes after the results.", "structure": {"cell": {"a": 4.238}, "sites": [["Mg", "3c", 0, 0.5, 0.5], ["Ge", "1a", 0, 0, 0], ["N", "1b", 0.5, 0.5, 0.5]], "relaxed_in": "r²SCAN", "starting_structure": "a calculated one from the Open Quantum Materials Database"}, "ground_state": {"method": "r²SCAN", "program": "dft", "energy_above_hull_meV_per_atom": 100, "magnetic_order": "ferromagnetic", "kind_of_order_is_decided_in_this_method": false}, "notes_on_the_results": {"notes": ["No orbital moments are given, since the spins' response to spin–orbit coupling could not be solved. By its cubic symmetry the crystal has no anisotropy of second order.", "The remaining notes are on the crystal's structure and ground state.", "The magnetic order is undecided, since the lowest states are too close to rank with confidence. DFT often gives a metal weak moments that the real one lacks, so this one's may not be real."]}, "run_times": {"this_calculation": ["r²SCAN single point with force-theorem magnetic anisotropy, stopped by an error (5 atoms, 500 k-points, spin-polarised): 8 s on 16 vCPUs (AMD EPYC)."]}}